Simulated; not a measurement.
{"formula": "LiPrPtSn", "space_group": "F-43m", "property": "relaxed structure and formation energy", "method": {"name": "r²SCAN", "program": "our DFT code", "known_error": "On compounds of trivalent lanthanides with 4f in the core in our tests, it missed measured volumes by 1.5% and five formation enthalpies by 0.1 eV per atom on average. Its competing phases and elements may have used any of our builds. Put on one zero, their energies agreed within 0.13 meV per atom in nine of ten, but about one magnetic run in fifty ended in another state."}, "notes": ["A learned potential took the relaxation's first steps, and DFT finished it. No distortion of lower symmetry was looked for, except any that an order of spins or orbitals brings, so the crystal may be unstable against one.", "The values with spin–orbit coupling rest on a further run, with no atom moved. All the others leave it out. In our tests on six compounds, our DFT code and VASP differed by 0.01 eV per atom on average in the coupling's effect on the formation energy.", "The hull is built from a list of measured and predicted phases of these elements, in the same method. Most of those were relaxed by a learned potential and then loosely by DFT, which in a few left the potential's cell as it was.", "Our list of phases has no other structure of this formula, so none was compared.", "Pr is calculated as trivalent, with its 4f electrons held in the core, so their moment and levels are left out. Its PAW file is pslibrary's, regenerated with an added f projector that was set by agreement with VASP.", "Holding 4f in the core leaves false steps in formation energy from one lanthanide to the next. The energy above the hull mostly cancels these steps. A frozen 4f shell overstates the lanthanides' contraction. In our r²SCAN tests against measured cells, insulators' volumes were typically 2% too large with Pr or Nd and 1 to 2% too small with Dy to Tm, against 0.5% too large with Y, La or Lu.", "In an intermetallic compound, boride, carbide or silicide of a transition metal, the gap in r²SCAN can be too wide as well as too narrow.", "Its values with spin–orbit coupling are our DFT code's without it, plus the changes that VASP finds in r²SCAN, since our DFT code can't add it with our PAW files that hold 4f electrons in the core."], "values": {"formation_energy_eV_per_atom": -0.912, "energy_above_hull_meV_per_atom": 0, "band_gap_eV": 0.82, "gap_is_direct": false, "least_direct_gap_eV": 1.46, "density_g_per_cm3": 9.41, "volume_Å3_per_atom": 20.37, "magnetic_order_without_4f_moments": "none", "formation_energy_with_spin_orbit_eV_per_atom": -0.899, "band_gap_with_spin_orbit_eV": 0.81, "least_direct_gap_with_spin_orbit_eV": 1.34, "dimensions_of_bonding": 3, "is_polar": false, "nearest_neighbours_Å": {"Li–Pr": 2.98, "Li–Sn": 2.98, "Pr–Pt": 2.98}, "neighbours": {"Li": "4 Pr at 2.98 Å, 4 Sn at 2.98 Å and 6 Pt at 3.44 Å", "Pr": "4 Pt at 2.98 Å, 4 Li at 2.98 Å and 6 Sn at 3.44 Å", "Pt": "4 Pr at 2.98 Å, 4 Sn at 2.98 Å and 6 Li at 3.44 Å", "Sn": "4 Li at 2.98 Å, 4 Pt at 2.98 Å and 6 Pr at 3.44 Å"}, "lowest_mixture_of_other_formulas": [{"formula": "PrPtSn", "space_group": "P-62m", "share_of_atoms": 0.5, "formation_energy_eV_per_atom": -1.119, "structure_is_from": "the Materials Project"}, {"formula": "Li3Sn", "space_group": "R-3m", "share_of_atoms": 0.333, "formation_energy_eV_per_atom": -0.432, "structure_is_from": "our own calculations"}, {"formula": "PrPt", "space_group": "Pnma", "share_of_atoms": 0.167, "formation_energy_eV_per_atom": -1.211, "structure_is_from": "the Materials Project"}], "energy_above_that_mixture_meV_per_atom": -6}, "structure": {"cell": {"a": 6.882}, "sites": [["Li", "4a", 0, 0, 0], ["Pr", "4c", 0.25, 0.25, 0.25], ["Pt", "4b", 0.5, 0.5, 0.5], ["Sn", "4d", 0.75, 0.75, 0.75]], "relaxed_in": "r²SCAN", "before_relaxation": {"source": "a calculated one from the Open Quantum Materials Database", "space_group": "F-43m", "cell": {"a": 6.906}, "sites": [["Li", "4a", 0, 0, 0], ["Pr", "4c", 0.25, 0.25, 0.25], ["Pt", "4b", 0.5, 0.5, 0.5], ["Sn", "4d", 0.75, 0.75, 0.75]]}}, "notes_on_the_results": {"notes": ["The formation energy is relative to bcc Li, double hcp Pr, fcc Pt and grey Sn.", "No moments survive from a start with parallel spins.", "The band gap is indirect, from a point near k = (0.23, 0.23, 0) to X. The least direct gap lies at a point near k = (0.25, 0.19, 0). Here k is in the reciprocal axes of the conventional cell.", "In VASP's r²SCAN, the gap with spin–orbit coupling is 0.80 eV, against 0.81 eV without it."]}, "run_times": {"relaxation_and_ground_state": ["The learned potential PET-OMat, first guess at the structure, which DFT may not use (4 atoms): 8 s on 4 vCPUs (AMD EPYC).", "Our DFT code, r²SCAN single point, 2 runs (4 atoms): 6 s (8×8×8 k-mesh) and 8 s (5×5×5 k-mesh, spin-polarised) on 4 vCPUs (Intel Xeon).", "Our DFT code, r²SCAN relaxation (4 atoms, 6×6×6 k-mesh, 4 steps): 8 s on 4 vCPUs (Intel Xeon).", "Our DFT code, r²SCAN single point with band energies, 3 runs (4 atoms, 7×7×7 k-mesh): from 7 s (bands at 26 k-points) to 8 s (bands at 28 k-points) on 4 vCPUs (Intel Xeon), summing to 23 s."]}}